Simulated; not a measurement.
{"formula": "GdMgAu", "space_group": "P-62m", "property": "Mössbauer parameters", "of": {"nucleus": "155Gd"}, "method": {"name": "r²SCAN", "program": "dft", "known_error": "In our tests its isomer shifts missed 17 measured ones by 0.02 mm/s on average, of a range of 0.7."}, "notes": ["The parameters are for atoms at rest. Velocities are for the γ ray of 86.5 keV. The coupling is eQVzz, for the ground level's tabulated quadrupole moment Q of +1270 mb (Stone, IAEA, INDC(NDS)-0833, 2021).", "The isomer shift is against a source in SmPd₃, from the density at the nucleus by a straight line that is fitted to the measured shifts of 17 sites. Thirteen of those sites are in closely related silicides, and none is in an oxide. In our tests on three metals, Vzz was 0.4 to 1.6 times the measured one.", "Spin–orbit coupling is left out, which can move the gradients at and beside Gd and Au. In our tests it moved some heavy elements' by next to nothing, and Bi's in Bi₂Se₃ by over half.", "The gradients are those of the magnetic state, whose order, uneven filling of the orbitals or slight distortion can give a site a gradient or an asymmetry that the structure's symmetry forbids.", "A range runs over a site's atoms, which the magnetic state makes differ.", "The remaining notes are on the crystal's structure and ground state.", "r²SCAN can choose the wrong magnetic order in a metal."], "caution": "The crystal's structure or ground state is in some doubt; see the notes after the results.", "structure": {"cell": {"a": 7.561, "c": 4.193}, "sites": [["Gd", "3f", 0.413, 0, 0], ["Mg", "3g", 0.7575, 0, 0.5], ["Au", "1a", 0, 0, 0], ["Au", "2d", "1/3", "2/3", 0.5]], "relaxed_in": "r²SCAN", "starting_structure": "a measured one from the Crystallography Open Database"}, "values": {"sites": {"Gd": {"isomer_shift_mm_per_s": 0.28, "quadrupole_coupling_mm_per_s": {"from": 1.85, "to": 2.33}, "Vzz_1e21_V_per_m2": {"from": 4.21, "to": 5.3}, "asymmetry": {"from": 0.06, "to": 0.28}, "Vzz_axis": "at right angles to c (towards a neighbouring Au)"}}}, "ground_state": {"method": "r²SCAN", "program": "dft", "energy_above_hull_meV_per_atom": 0, "magnetic_order": "antiferromagnetic", "kind_of_order_is_decided_in_this_method": false}, "notes_on_the_results": {"notes": ["No hyperfine field is given, since in our tests at Eu and Gd its contact part was 3 to 8 times the whole measured field.", "The remaining notes are on the crystal's structure and ground state.", "The magnetic order is undecided, since the lowest states are too close to rank with confidence.", "A non-collinear magnetic order, of which none was calculated, is likely to be lower.", "In its magnetic order, a distortion strains the crystal by up to 0.3% and shifts atoms by up to 0.02 Å, which is averaged out in the structure that is given."]}, "run_times": {"this_property": ["r²SCAN single point with electric field gradients, 2 runs (18 atoms, spin-polarised): 3.0 min (240 k-points) and 5.5 min (480 k-points) on 16 vCPUs (AMD EPYC).", "r²SCAN single point with electric field gradients, with its SCF unconverged (18 atoms, 240 k-points, spin-polarised): 15 min on 16 vCPUs (AMD EPYC).", "Together these used 6.3 vCPU-hours."]}}